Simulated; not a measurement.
{"material": "amorphous SiO₂/largely crystalline HfO₂ with an oxide layer of 75% Te and 25% La", "family": "dipole layers between amorphous silica and largely crystalline hafnia", "design": {"dopant": "Te", "codopant": "La", "share": 25}, "added_cations_1e14_per_cm2": {"La": 1.81, "Te": 5.44}, "method": "Learned potentials made this structure. NEP89 quenched the two films, and PET-MAD relaxed them, and then, with every mass set to 25 u, melted the middle of the stack at 5000 K, held it at 3200 K for 4.5 ps, cooled it to 1400 K in 9 ps and then to 100 K, and relaxed it. r²SCAN at 500 eV (PAW, Γ point, dipole correction) then relaxed it for up to 12 steps, towards 0.12 eV/Å. Atoms tagged 0 stayed where the potentials put them, and those tagged 2 moved as one body. The undoped stacks' and crystalline oxides' values were calculated beforehand in the DFT code, with the same PAW files. A threshold shift is the vacuum step of a blank, which is the same stack with a layer of HfO₂, less this stack's.", "check_against_measurements": "This method missed its check: for six elements, differences between mean shifts were 0.32 V off, where 0.25 was allowed and predicting no change gives 0.44. That supports a large change's direction, and not its size. The other quantities are unchecked. No measured shift was compared for Te.", "limits": "There is no silicon channel, gate metal or fixed charge, and the layer was put at the interface by hand. The potentials have no explicit long-range electrostatics. PET-MAD's energies favour large dipoles more than r²SCAN's do, so it probably exaggerates differences between layers. The slab's free faces can set its gap. The melt's height is fixed by an assumed volume for each oxide, which the added thickness mostly repeats.", "note": "This is one small glass. Its step scatters from glass to glass by 0.6 to 1.2 V, depending on the layer, so only the mean of many is a prediction. A state's shares are as the DFT code divides it among the atoms, and another division would give other shares.", "zero_of_the_shifts": "The blank only adds HfO₂ to HfO₂, which should shift nothing, yet its vacuum step lies 0.26 ± 0.05 V from that of the stack with no layer, for an unknown cause. So the zero of these shifts is unsure by about that much, and those from the blank were mostly more negative than the measured ones.", "threshold_shift_of_all_cells_V": {"mean": -0.716, "standard_error": 0.081, "cells": 128, "mean_from_the_stack_with_no_layer": -0.451}, "r2SCAN": {"vacuum_step_hafnia_less_silica_eV": -0.081, "slab_gap_eV": 2.53, "highest_filled_state_shares": {"Si": 0.0, "O": 0.96, "Hf": 0.04, "La": 0.0, "Te": 0.0}, "lowest_empty_state_shares": {"Si": 0.01, "O": 0.44, "Hf": 0.05, "La": 0.02, "Te": 0.49}, "threshold_shift_V": -1.941, "largest_force_left_eV_per_angstrom": 0.109, "dopants": {"La": {"effective_coordination_number": 5.13, "oxygen_bond_angstrom": 2.411, "share_of_its_oxygens_on_Si": 0.33, "share_of_its_oxygens_on_Hf": 0.58}, "Te": {"effective_coordination_number": 3.02, "oxygen_bond_angstrom": 1.895, "share_of_its_oxygens_on_Si": 0.39, "share_of_its_oxygens_on_Hf": 0.5}}, "Si_O_Si_bridges": 41, "oxygens_on_one_Si": 14, "O_O_bonds": 0}, "structure_from_the_learned_potentials": {"cell_angstrom": [10.5, 10.5, 30.0], "elements": "Si O Si O Si O Si Si O O O Si O Si O O O Si O O O O Si O Si O O O O Si O O O O O O Si Si Si Si Si O O O O O Si O O O O O O O O O Si O O O Si Si O O O Si O Si O O Si Si O O Hf Hf O O Hf O Hf O O O O Hf Hf O Hf O Hf O O Hf O O O O O Hf O Hf O O O O Hf O O O O Hf O O Hf O O Hf Hf O O Hf O Hf Hf O Hf O O O Hf O O O Hf O O O O O O Hf Hf O La O O Te O La O O Te O O O O Te O O Te O O O Te Te O", "tags": "01010000111111011111110110011001001011101000011110000010000101001101001012122112212112211222111221112121111122121111221112221212122122122212122211111111111111111111111", "positions_angstrom": [[3.743, 9.258, 7.268], [5.069, 3.894, 10.86], [0.996, 9.025, 6.426], [3.612, 1.612, 10.797], [5.669, 6.847, 7.434], [3.729, 0.395, 7.481], [1.188, 6.043, 6.107], [9.689, 3.949, 5.876], [7.551, 9.454, 12.397], [10.346, 6.451, 12.163], [1.45, 1.13, 17.279], [8.709, 1.156, 9.306], [1.238, 7.74, 10.286], [1.316, 3.758, 10.737], [6.398, 7.084, 8.859], [3.569, 6.206, 14.026], [9.747, 5.817, 18.834], [6.257, 4.635, 11.638], [0.173, 4.517, 9.905], [8.819, 10.242, 10.079], [4.479, 8.238, 21.167], [1.03, 2.163, 10.884], [3.985, 4.706, 6.228], [8.526, 1.479, 13.078], [2.122, 1.001, 11.152], [5.349, 4.508, 5.303], [6.988, 3.467, 7.136], [8.652, 2.305, 10.46], [1.939, 7.961, 12.793], [10.188, 5.199, 8.541], [9.614, 4.097, 7.503], [10.097, 8.999, 11.977], [8.946, 6.193, 8.826], [3.477, 3.138, 6.467], [1.379, 4.376, 12.238], [4.702, 2.614, 8.549], [9.508, 4.517, 17.884], [5.152, 6.578, 13.954], [4.063, 2.985, 10.0], [4.295, 1.884, 7.164], [7.788, 2.08, 11.831], [2.595, 9.152, 6.119], [4.532, 5.652, 7.479], [8.241, 4.316, 5.17], [0.747, 9.041, 8.037], [2.707, 3.882, 9.9], [0.26, 5.193, 13.128], [8.142, 7.788, 10.631], [5.563, 3.181, 15.687], [8.18, 1.117, 6.132], [0.695, 7.567, 5.76], [9.844, 1.242, 8.142], [0.072, 10.287, 5.938], [0.232, 5.026, 5.29], [1.814, 10.271, 10.164], [2.716, 5.594, 5.703], [6.854, 4.629, 5.985], [5.634, 1.477, 6.352], [7.288, 1.22, 8.543], [7.113, 3.484, 12.389], [9.772, 1.103, 6.49], [8.668, 9.156, 11.24], [5.046, 8.304, 6.931], [3.22, 8.6, 8.661], [7.241, 5.328, 10.591], [7.676, 6.583, 9.703], [6.85, 6.189, 6.495], [1.754, 8.916, 9.297], [0.929, 5.877, 7.718], [10.278, 2.436, 5.692], [0.66, 7.781, 11.795], [7.044, 1.832, 7.047], [7.126, 8.882, 15.871], [3.077, 3.044, 22.817], [9.947, 1.441, 17.379], [1.828, 6.536, 24.403], [5.931, 4.79, 24.827], [4.088, 9.962, 19.041], [3.432, 8.093, 18.241], [0.682, 4.787, 24.83], [1.829, 3.038, 24.403], [4.542, 1.33, 21.179], [8.326, 3.038, 22.818], [6.865, 0.512, 19.41], [5.332, 8.169, 13.843], [9.74, 8.286, 23.299], [7.078, 3.039, 24.404], [1.533, 7.122, 17.517], [3.385, 3.03, 20.639], [0.684, 8.287, 24.824], [4.491, 8.29, 23.299], [5.605, 10.04, 23.014], [5.437, 0.467, 16.901], [5.121, 6.505, 20.399], [3.705, 2.302, 18.822], [0.683, 1.289, 24.826], [8.325, 6.541, 22.817], [9.517, 1.322, 21.171], [9.568, 3.077, 18.802], [5.361, 10.008, 20.625], [3.124, 4.792, 24.776], [8.863, 6.538, 20.608], [0.354, 6.535, 23.014], [3.42, 6.244, 19.145], [1.684, 1.691, 20.514], [1.754, 9.216, 18.778], [8.745, 9.946, 20.541], [7.062, 6.042, 20.014], [0.356, 3.039, 23.013], [3.075, 10.038, 22.816], [6.461, 1.193, 11.323], [9.741, 4.786, 23.3], [9.454, 10.029, 16.731], [4.515, 4.661, 21.073], [2.412, 0.69, 18.922], [0.675, 9.643, 14.766], [8.375, 1.292, 24.775], [1.827, 10.037, 24.401], [10.472, 8.647, 17.945], [1.69, 4.123, 19.827], [5.804, 5.987, 15.386], [9.741, 1.289, 23.3], [5.933, 1.288, 24.829], [7.077, 6.539, 24.402], [0.032, 2.983, 20.635], [3.125, 8.289, 24.774], [1.897, 5.224, 18.087], [3.125, 1.29, 24.769], [3.26, 10.288, 15.018], [8.372, 4.79, 24.772], [4.491, 4.79, 23.3], [9.724, 4.771, 21.197], [8.376, 8.289, 24.776], [8.325, 10.04, 22.818], [5.143, 9.612, 15.461], [5.604, 3.039, 23.015], [3.076, 6.539, 22.817], [5.934, 8.291, 24.826], [10.02, 10.477, 18.97], [0.352, 10.038, 23.014], [8.836, 8.156, 18.963], [4.493, 1.289, 23.298], [7.079, 10.039, 24.404], [5.604, 6.541, 23.012], [8.167, 3.043, 14.813], [9.55, 7.666, 16.144], [3.23, 4.714, 16.606], [8.936, 9.166, 15.12], [7.032, 8.973, 20.791], [7.354, 7.04, 17.518], [9.74, 8.3, 21.213], [0.99, 5.888, 14.45], [5.106, 4.639, 16.681], [5.438, 7.59, 18.673], [7.866, 1.724, 17.043], [4.086, 8.169, 16.402], [0.396, 4.338, 17.078], [5.778, 10.145, 12.194], [8.158, 4.7, 17.03], [9.997, 1.89, 15.513], [6.266, 1.696, 18.026], [5.774, 5.728, 12.731], [9.531, 4.392, 13.651], [2.1, 0.494, 12.682], [1.687, 0.726, 14.607], [2.149, 7.362, 14.612], [5.748, 0.363, 13.893]]}, "structure_after_r2SCAN": {"cell_angstrom": [10.5, 10.5, 30.0], "elements": "Si O Si O Si O Si Si O O O Si O Si O O O Si O O O O Si O Si O O O O Si O O O O O O Si Si Si Si Si O O O O O Si O O O O O O O O O Si O O O Si Si O O O Si O Si O O Si Si O O Hf Hf O O Hf O Hf O O O O Hf Hf O Hf O Hf O O Hf O O O O O Hf O Hf O O O O Hf O O O O Hf O O Hf O O Hf Hf O O Hf O Hf Hf O Hf O O O Hf O O O Hf O O O O O O Hf Hf O La O O Te O La O O Te O O O O Te O O Te O O O Te Te O", "tags": "01010000111111011111110110011001001011101000011110000010000101001101001012122112212112211222111221112121111122121111221112221212122122122212122211111111111111111111111", "positions_angstrom": [[3.743, 9.258, 7.268], [5.117, 3.828, 10.92], [0.996, 9.025, 6.426], [3.631, 1.592, 10.796], [5.669, 6.847, 7.434], [3.729, 0.395, 7.481], [1.188, 6.043, 6.107], [9.689, 3.949, 5.876], [7.697, 9.444, 12.434], [10.445, 6.444, 12.234], [1.807, 0.972, 17.355], [8.713, 1.126, 9.303], [1.303, 7.704, 10.293], [1.344, 3.738, 10.717], [6.398, 7.084, 8.859], [3.779, 6.243, 14.064], [10.579, 5.456, 19.035], [6.327, 4.591, 11.662], [0.203, 4.514, 9.892], [8.839, 10.197, 10.051], [5.211, 8.048, 21.27], [1.059, 2.144, 10.834], [3.985, 4.706, 6.228], [8.724, 1.481, 13.028], [2.143, 0.986, 11.158], [5.349, 4.508, 5.303], [6.988, 3.467, 7.136], [8.701, 2.286, 10.433], [2.043, 7.926, 12.821], [10.188, 5.199, 8.541], [9.614, 4.097, 7.503], [10.194, 8.976, 11.938], [8.946, 6.193, 8.826], [3.477, 3.138, 6.467], [1.41, 4.321, 12.225], [4.702, 2.614, 8.549], [10.036, 4.291, 18.023], [5.372, 6.593, 13.989], [4.093, 2.968, 10.025], [4.295, 1.884, 7.164], [7.891, 2.071, 11.836], [2.595, 9.152, 6.119], [4.532, 5.652, 7.479], [8.241, 4.316, 5.17], [0.747, 9.041, 8.037], [2.75, 3.884, 9.909], [0.373, 5.17, 13.168], [8.158, 7.759, 10.656], [5.887, 3.275, 15.558], [8.18, 1.117, 6.132], [0.695, 7.567, 5.76], [9.844, 1.242, 8.142], [0.072, 10.287, 5.938], [0.232, 5.026, 5.29], [1.824, 10.253, 10.171], [2.716, 5.594, 5.703], [6.854, 4.629, 5.985], [5.634, 1.477, 6.352], [7.288, 1.22, 8.543], [7.227, 3.467, 12.397], [9.772, 1.103, 6.49], [8.747, 9.121, 11.235], [5.046, 8.304, 6.931], [3.22, 8.6, 8.661], [7.238, 5.288, 10.549], [7.676, 6.572, 9.711], [6.85, 6.189, 6.495], [1.758, 8.904, 9.304], [0.929, 5.877, 7.718], [10.278, 2.436, 5.692], [0.763, 7.758, 11.822], [7.044, 1.832, 7.047], [7.412, 8.816, 15.916], [3.719, 2.832, 22.941], [10.289, 1.318, 17.423], [2.47, 6.324, 24.527], [6.573, 4.578, 24.951], [4.527, 9.735, 19.163], [3.808, 7.927, 18.353], [1.323, 4.575, 24.954], [2.47, 2.826, 24.527], [5.091, 1.163, 21.314], [8.968, 2.826, 22.942], [7.046, 0.621, 19.353], [5.588, 8.179, 13.864], [10.382, 8.074, 23.423], [7.72, 2.826, 24.528], [1.923, 7.008, 17.581], [3.937, 2.821, 20.783], [1.326, 8.075, 24.948], [5.132, 8.078, 23.423], [6.247, 9.828, 23.138], [5.671, 0.524, 16.899], [5.616, 6.298, 20.463], [4.276, 2.094, 18.928], [1.325, 1.077, 24.95], [8.967, 6.329, 22.941], [10.143, 1.118, 21.313], [9.999, 2.861, 18.945], [5.884, 9.917, 20.65], [3.766, 4.58, 24.899], [9.48, 6.307, 20.7], [0.996, 6.323, 23.138], [3.752, 6.118, 19.336], [2.228, 1.467, 20.562], [2.173, 9.113, 18.83], [9.469, 9.761, 20.742], [7.625, 5.985, 20.135], [0.998, 2.827, 23.137], [3.717, 9.826, 22.94], [6.568, 1.154, 11.396], [10.383, 4.574, 23.424], [9.667, 9.928, 16.841], [5.086, 4.448, 21.159], [2.9, 0.55, 18.94], [0.965, 9.606, 14.892], [9.017, 1.08, 24.899], [2.469, 9.825, 24.524], [10.94, 8.562, 17.901], [2.242, 3.89, 19.988], [6.05, 6.041, 15.408], [10.383, 1.077, 23.424], [6.575, 1.076, 24.953], [7.719, 6.327, 24.526], [0.568, 2.794, 20.731], [3.767, 8.076, 24.898], [2.215, 5.122, 18.314], [3.767, 1.078, 24.892], [3.558, 10.141, 14.852], [9.014, 4.578, 24.896], [5.132, 4.578, 23.424], [10.284, 4.552, 21.338], [9.018, 8.077, 24.899], [8.967, 9.828, 22.942], [5.427, 9.582, 15.555], [6.246, 2.827, 23.139], [3.718, 6.327, 22.941], [6.576, 8.079, 24.95], [10.412, 10.322, 19.016], [0.994, 9.826, 23.138], [9.541, 7.741, 18.965], [5.135, 1.076, 23.422], [7.721, 9.827, 24.528], [6.246, 6.329, 23.136], [8.445, 2.878, 14.846], [9.913, 7.621, 16.077], [3.59, 4.68, 16.766], [9.211, 9.15, 15.186], [7.676, 9.074, 20.616], [7.801, 6.943, 17.593], [10.337, 8.053, 21.32], [1.224, 5.793, 14.443], [5.45, 4.641, 16.68], [5.83, 7.276, 18.668], [8.2, 1.705, 17.076], [4.37, 8.186, 16.506], [0.88, 4.004, 17.172], [5.932, 10.13, 12.34], [8.676, 4.671, 17.268], [10.322, 1.677, 15.515], [6.533, 1.776, 18.006], [5.902, 5.71, 12.744], [9.629, 4.42, 13.732], [2.104, 0.486, 12.686], [1.987, 0.663, 14.65], [2.311, 7.304, 14.628], [6.074, 0.369, 14.012]]}, "run_times": ["melt and quench of 2 cells with the learned potential PET-MAD, 64 runs (167 atoms): 2,096 to 5,328 s each on 4 vCPUs (AMD EPYC, Intel Xeon).", "r²SCAN relaxation, 128 runs (167 atoms): 142 to 1,165 s each on 16 vCPUs (AMD EPYC, Intel Xeon).", "HSE06 single point, 4 runs (167 atoms): 651 to 1,505 s each on 16 vCPUs (AMD EPYC, Intel Xeon)."]}